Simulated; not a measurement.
{"formula": "Ca3Zn2Ga4", "space_group": "C2/m", "property": "orbital make-up of the electronic states", "method": {"name": "r²SCAN, with Löwdin's projections of the states", "program": "our DFT code", "known_error": "In our tests on 61 crystals, our DFT code and VASP agreed within 0.05 eV on a centre and 1 point on a share nine times in ten, but another choice of orbitals often changes a share by 10 to 60% of itself, and typically moves a centre by 0.1 eV, or by 0.3 for an early metal's d and 0.7 for a metal's p."}, "notes": ["Our DFT code projects the states on free atoms' orbitals, made orthogonal by Löwdin's method, and our own script averages over energy, so counts and shares are approximate.", "A shell's centre is the mean energy of the middle 80% of its filled states, over all its element's atoms, and its marks are the means around their 10% and 90% points. Its count includes its share of the bonds, so a formally empty shell has one too.", "In our tests against measurement (in arXiv:1505.05245 and arXiv:2007.11150), r²SCAN put the d states of Zn and Cd 1.6 to 3.2 eV too high.", "Energies are from the Fermi level, and states are counted down to −17 eV. A shell may have gaps between its marks, so its centre is a mean and needn't be a level. Weight in a distant band can pull a mark far out, and the centre too.", "Densities of states are of both spins, and are converged to about 5%, except beside narrow peaks and in dips. Those at the Fermi level are averaged over about 0.1 eV, so beside a steep edge they take in its tail.", "The rest of the states lies in shells that aren't named, such as most elements' outer s, or in no orbital, as between the atoms. Most metals' empty p shells aren't projected on, so their neighbours' counts and shares take in part of that weight.", "The empty d shell of Ca is projected on for the shares, and not for the counts.", "The d shell of Ca is wide enough to take in part of the neighbours' states, so its weight at the Fermi level can be too high."], "structure": {"cell": {"a": 10.771, "b": 4.392, "c": 8.56, "beta": 107.46}, "sites": [["Ca", "2a", 0, 0, 0], ["Ca", "4i", 0.3562, 0, 0.3188], ["Zn", "4i", 0.3481, 0, 0.6826], ["Ga", "4i", 0.0844, 0, 0.4132], ["Ga", "4i", 0.2728, 0, 0.9358]], "relaxed_in": "r²SCAN", "starting_structure": "a calculated one from the Alexandria database"}, "values": {"filled_shells": {"Zn 3d": {"electrons_per_atom": 10.0, "centre_eV": -7.35, "lower_mark_eV": -7.6, "upper_mark_eV": -7.1}, "Ga 4s": {"electrons_per_atom": 1.4, "centre_eV": -6.32, "lower_mark_eV": -8.4, "upper_mark_eV": -2.5}, "Ga 4p": {"electrons_per_atom": 3.0, "centre_eV": -2.13, "lower_mark_eV": -6.0, "upper_mark_eV": -0.4}}, "states_at_the_fermi_level_per_eV_per_atom": 0.32, "mean_states_per_eV_per_atom_in_ranges_from_the_fermi_level": {"−1.5 to 0 eV": 0.51, "−0.3 to 0 eV": 0.38, "0 to 0.3 eV": 0.28, "0 to 1.5 eV": 0.35}, "shares_at_the_fermi_level_percent": {"Ga 4p": 55, "Ca 3d": 33, "Ga 4s": 2, "Zn 3d": 1, "the rest": 10}, "states_at_the_fermi_level_per_eV_per_atom_of_its_element": {"Ca 3d": 0.32, "Zn 3d": 0.01, "Ga 4s": 0.016, "Ga 4p": 0.4}}, "ground_state": {"method": "r²SCAN", "program": "our DFT code", "energy_above_hull_meV_per_atom": 17, "magnetic_order": "none"}, "notes_on_the_results": {"notes": ["Within 1.5 eV of the Fermi level the density of states, per eV and atom and averaged over about 0.1 eV, is highest (0.64) at −1.20 eV. It stays above half of that from −2.28 to +0.03 eV, which reaches beyond those 1.5 eV. Within 1.5 eV of the Fermi level it is lowest (0.27) at +0.20 eV."]}, "run_times": {"this_property": ["Our DFT code, r²SCAN single point with density of states, 2 runs (9 atoms, 405 k-points, 2,048-point k-mesh for the density of states): 39 to 43 s each on 16 vCPUs (AMD EPYC).", "Of these, the runs added for the analysis of the shells (methods run: r²SCAN) used 10 vCPU-minutes.", "Of these, the runs added for the analysis of the Fermi level (methods run: r²SCAN) used 11 vCPU-minutes.", "A calculation may also rest on runs that weren't added for it."]}}